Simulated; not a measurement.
{"formula": "Sr2Ga7Ge", "space_group": "P-4m2", "property": "Bader charges", "method": {"name": "r²SCAN, with Bader's analysis of the density", "program": "our DFT code", "known_error": "In our tests on over 100 crystals, our DFT code's and VASP's mean charges of an element differed by 0.01 e in the median, and by about 0.3 e at most, in perchlorates, where our DFT code's match a calculation with all the electrons."}, "notes": ["Sites are numbered by element in the order of the structure's list, and are given only where an element's atoms differ by 0.05 e or more.", "A Bader charge is not an oxidation state: in a salt it's usually smaller, and in an alloy it also counts how the atoms share the space.", "Our own script averages the atoms' charges, and gives any maximum of the density on a bond between two like atoms of a non-metal or metalloid to those atoms.", "Electrons between the atoms, as in an electride, count as an atom's unless the density has a maximum there."], "values": {"mean_charges_e": {"Sr": 1.39, "Ga": -0.32, "Ge": -0.57}, "charges_of_unlike_sites_e": {"Ga1": -0.27, "Ga2": -0.27, "Ga3": -0.27, "Ga4": -0.28, "Ga5": -0.43}, "mean_basin_volumes_Å3": {"Sr": 19.5, "Ga": 21.4, "Ge": 23.7}}, "structure": {"cell": {"a": 4.499, "c": 10.479}, "sites": [["Sr", "2g", 0, 0.5, 0.2509], ["Ga", "1a", 0, 0, 0], ["Ga", "1b", 0.5, 0.5, 0], ["Ga", "1c", 0.5, 0.5, 0.5], ["Ga", "2g", 0, 0.5, 0.6294], ["Ga", "2g", 0, 0.5, 0.8689], ["Ge", "1d", 0, 0, 0.5]], "relaxed_in": "r²SCAN", "starting_structure": "a calculated one from the Alexandria database"}, "ground_state": {"method": "r²SCAN", "program": "our DFT code", "energy_above_hull_meV_per_atom": 25, "magnetic_order": "none"}, "run_times": {"this_property": ["Our DFT code, r²SCAN single point with Bader charges (10 atoms, 432 k-points): 38 s on 4 vCPUs (AMD EPYC)."]}}